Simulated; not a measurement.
{"formula": "Mg2IrZn3", "space_group": "R-3m", "property": "relaxed structure and formation energy", "method": {"name": "r²SCAN", "program": "dft", "known_error": "On alloys and other crystals with few anions or none in our tests, it missed measured formation enthalpies by 0.05 eV per atom and volumes by 1.5% on average. Its competing phases and elements may have used one too. Put on one zero, their energies agreed within 0.13 meV per atom in nine of ten, but about one magnetic run in fifty ended in another state."}, "notes": ["A learned potential took the relaxation's first steps, and DFT finished it. No distortion of lower symmetry was looked for, except any that an order of spins or orbitals brings, so the crystal may be unstable against one.", "The values with spin–orbit coupling rest on a further run, with no atom moved. All the others leave it out.", "The hull is built from a list of measured and predicted phases of these elements, in the same method. Most of those were relaxed by a learned potential and then loosely by DFT, which in a few left the potential's cell as it was.", "In our tests the cohesive energies of 22 transition metals missed by 0.4 eV per atom on average, and a compound carries its elements' errors in proportion.", "The states at the Fermi level are averaged over about 0.1 eV.", "The formation energy is relative to hcp Mg, fcc Ir and hcp Zn.", "Our list of phases has no other structure of this formula, so none was compared."], "structure": {"cell": {"a": 5.054, "c": 12.712}, "sites": [["Mg", "6c", 0, 0, 0.3669], ["Ir", "3a", 0, 0, 0], ["Zn", "9d", 0.5, 0, 0.5]], "relaxed_in": "r²SCAN", "before_relaxation": {"source": "a calculated one from the Alexandria database", "space_group": "R-3m", "cell": {"a": 5.115, "c": 12.842}, "sites": [["Mg", "6c", 0, 0, 0.3676], ["Ir", "3a", 0, 0, 0], ["Zn", "9d", 0.5, 0, 0.5]]}}, "values": {"formation_energy_eV_per_atom": -0.386, "energy_above_hull_meV_per_atom": 0, "cohesive_energy_eV_per_atom": 2.88, "band_gap_eV": 0.0, "states_at_fermi_level_per_eV_per_atom": 0.34, "unenhanced_sommerfeld_coefficient_mJ_per_K2_per_mol_of_atoms": 0.81, "density_g_per_cm3": 7.74, "volume_Å3_per_atom": 15.62, "magnetic_order": "none", "formation_energy_with_spin_orbit_eV_per_atom": -0.381, "band_gap_with_spin_orbit_eV": 0.0, "states_at_fermi_level_with_spin_orbit_per_eV_per_atom": 0.35, "dimensions_of_bonding": 3, "is_polar": false, "nearest_neighbours_Å": {"Zn–Zn": 2.53, "Ir–Zn": 2.57, "Mg–Zn": 2.93}, "neighbours": {"Mg": "9 Zn (3 at 2.93 and 6 at 3.04 Å), 3 Ir at 2.95 Å and 4 Mg (3 at 3.04 and 1 at 3.38 Å)", "Ir": "6 Zn at 2.57 Å and 6 Mg at 2.95 Å [icosahedron]", "Zn": "4 Zn at 2.53 Å, 2 Ir at 2.57 Å and 6 Mg (2 at 2.93 and 4 at 3.04 Å) [icosahedron]"}, "lowest_mixture_of_other_formulas": [{"formula": "Mg2IrZn", "space_group": "Cmcm", "share_of_atoms": 0.51, "formation_energy_eV_per_atom": -0.406, "structure_is_by_analogy": true}, {"formula": "Ir2Zn11", "space_group": "I-43m", "share_of_atoms": 0.255, "formation_energy_eV_per_atom": -0.225, "structure_is_from": "the Materials Project"}, {"formula": "MgZn2", "space_group": "P6_3/mmc", "share_of_atoms": 0.235, "formation_energy_eV_per_atom": -0.165, "structure_is_from": "the Materials Project"}], "energy_above_that_mixture_meV_per_atom": -83}, "notes_on_the_results": {"notes": ["The relaxed crystal is itself among the listed phases, one from Alexandria.", "No lower state came from starting with parallel or opposed spins. The first, coarse run had moments, which died in the relaxation."]}, "run_times": {"relaxation_and_ground_state": ["The learned potential PET-MAD, first guess at the structure, which DFT may not use (6 atoms): 10 s on 4 vCPUs (AMD EPYC).", "r²SCAN single point, 10 runs: from 7 s (6 atoms, 7×7×7 k-mesh, light settings) to 11 s (6 atoms, 7×7×7 k-mesh, spin-polarised, light settings) on 4 vCPUs (AMD EPYC), summing to 88 s.", "r²SCAN single point, 2 runs (12 atoms, spin-polarised, light settings): 12 s (216 k-points) and 12 s (256 k-points) on 16 vCPUs (AMD EPYC).", "r²SCAN relaxation, 2 runs (6 atoms, 432 k-points, spin-polarised, 5 steps): 9 to 14 s each on 16 vCPUs (AMD EPYC).", "r²SCAN single point with band energies (6 atoms, 8×8×8 k-mesh, bands at 247 k-points): 18 s on 4 vCPUs (AMD EPYC).", "r²SCAN single point with density of states (6 atoms, 6×6×6 k-mesh, 12×12×12 k-mesh for the density of states): 10 s on 4 vCPUs (AMD EPYC).", "r²SCAN+SOC single point with density of states (6 atoms, 6×6×6 k-mesh, 12×12×12 k-mesh for the density of states): 10 s on 16 vCPUs (AMD EPYC).", "Together these used 24 vCPU-minutes."]}}